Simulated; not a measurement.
{"formula": "Ba2YCu3O7", "space_group": "Pmmm", "property": "relaxed structure and ground state", "method": {"name": "MS2", "program": "VASP 6.6.1", "in_general": "The crystal is relaxed with density functional theory in VASP, a plane-wave PAW code, using MS2, a meta-GGA functional, with spin. DFT starts from a learned potential's guess (PET-MAD or PET-OMat) where that lies near the starting structure, and from the starting structure too where the guess goes far. A few collinear magnetic orders are tried wherever a moment survives, and the relaxation keeps the starting symmetry unless such an order lowers it. All this is at 0 K, for perfectly ordered crystals, without zero-point energy, spin–orbit coupling, a Hubbard U or long-range dispersion forces. VASP gives the energies, forces and stresses, and our own optimiser moves the atoms and the cell, with the stress corrected for the finite cutoff. In our tests, runs on one structure settled in states up to 0.17 eV per atom apart, and volumes were up to 8% too small.", "caveats": ["The ground state's runs didn't search the filling of the open d or f shell, so a state of lower energy, perhaps with a gap, may have been missed.", "In our tests on magnetic metals, MS2's runs in VASP on one structure settled in states up to 0.17 eV per atom apart."]}, "values": {"volume_Å3_per_atom": 13.22, "density_g_per_cm3": 6.44, "formation_energy_eV_per_atom": -1.929, "band_gap_eV": 0.0, "magnetic_order": "antiferromagnetic", "net_spin_moment_μB_per_formula_unit": 0.0, "largest_atomic_spin_moment_μB": 0.51}, "structure": {"cell": {"a": 3.822, "b": 3.867, "c": 11.622}, "sites": [["Ba", "2q", 0, 0, 0.3173], ["Y", "1a", 0, 0, 0], ["Cu", "1h", 0.5, 0.5, 0.5], ["Cu", "2t", 0.5, 0.5, 0.1443], ["O", "1d", 0.5, 0, 0.5], ["O", "2r", 0, 0.5, 0.1224], ["O", "2s", 0.5, 0, 0.1224], ["O", "2t", 0.5, 0.5, 0.3413]], "relaxed_in": "MS2", "starting_structure": "a measured one from the Crystallography Open Database", "before_relaxation": {"space_group": "Pmmm", "cell": {"a": 3.814, "b": 3.881, "c": 11.639}, "sites": [["Ba", "2q", 0, 0, 0.3173], ["Y", "1a", 0, 0, 0], ["Cu", "1h", 0.5, 0.5, 0.5], ["Cu", "2t", 0.5, 0.5, 0.1455], ["O", "1d", 0.5, 0, 0.5], ["O", "2r", 0, 0.5, 0.1225], ["O", "2s", 0.5, 0, 0.123], ["O", "2t", 0.5, 0.5, 0.3412]]}}, "measured": ["Measured at an unlisted temperature: a = 3.814 Å, b = 3.881 Å and c = 11.639 Å (Capponi et al., Europhysics Letters (EPL), 1987; COD 1001455). The relaxed volume is 0.3% smaller. In the measured cell, the relaxed fractional coordinates put every atom within 0.02 Å of its measured place."], "notes_on_the_results": {"notes": ["Relaxed Ba₂YCu₃O₇: space group Pmmm, 13 atoms in the primitive cell, 13.22 Å³ per atom, 6.44 g/cm³", "Neighbours: Ba has 10 O at 2.73 to 2.98 Å. Y has 8 O (4 at 2.38 and 4 at 2.40 Å) [YO₈ cube]. Cu1 has 4 O (2 at 1.84 and 2 at 1.93 Å) [CuO₄ square]. Cu2 has 5 O (2 at 1.93, 2 at 1.95 and 1 at 2.29 Å) [CuO₅ square pyramid]. O1 has 2 Cu at 1.93 Å (180° apart) and 4 Ba at 2.86 Å. O2 and O3 have 2 Cu at 1.93 to 1.95 Å (165° apart), 2 Y at 2.38 to 2.40 Å and 2 Ba at 2.96 to 2.98 Å. O4 has 2 Cu at 1.84 and 2.29 Å (180° apart) and 4 Ba at 2.73 Å. The shortest Y–Cu distance is 3.19 Å, Cu–Cu 3.35 Å, Ba–Cu 3.38 Å, Ba–Y 3.69 Å, Ba–Ba 3.82 Å and Y–Y 3.82 Å.", "Formation energy: −1.929 eV per atom, from bcc Ba (space group Im-3m), hcp Y (space group P6_3/mmc, ferromagnetic in MS2, unlike the real metal), fcc Cu (space group Fm-3m) and O₂ molecules.", "Magnetism: antiferromagnetic, with no net moment. Spins are opposed in all of the Cu2–Cu2 pairs at 3.35 Å and in all at 3.82 Å. The pairs that O bridges at over 140° are Cu–O–Cu at 3.82 Å (165°) and 3.87 Å (165°), all opposed. The moments within atomic spheres, whose radii are about 0.4 of each atom's shortest bond and so grow with it, are Cu1 ±0.03, Cu2 ±0.51 μB.", "This is the lowest state found from 18 collinear starts. On the structure relaxed from parallel spins, rougher runs with fewer k-points give the states these energies in meV per magnetic atom, by the share of Cu2–Cu2 pairs that are opposed: this order (all at 3.43 Å, all at 3.80 Å and all at 3.88 Å), −70; none at 3.43 Å, all at 3.80 Å and all at 3.88 Å, −70; none at 3.43 Å, none at 3.80 Å and all at 3.88 Å, −25; all at 3.43 Å, none at 3.80 Å and all at 3.88 Å, −18.4; parallel, 0. With each relaxed and with the full k-points, this state lies 67 meV per magnetic atom below parallel spins. The list leaves out further states, from −13.7 up. The atoms that count as magnetic here are 2/3 of the Cu.", "Band gap (MS2): none, so it is a metal. The density of states at the Fermi level, averaged over about 0.1 eV, is 0.19 per eV per atom."]}, "run_times": {"this_calculation": ["VASP, MS2 single point, 9 runs (13 atoms, light settings): from 3.2 min (100 k-points) to 14 min (100 k-points, spin-polarised) on 4 vCPUs, summing to 98 min.", "VASP, MS2 single point, 17 runs (spin-polarised): from 7.5 min to 35 min (both of those: 26 atoms, 48 k-points, light settings) on 16 vCPUs, summing to 4.3 h.", "The learned potential PET-OMat, finite-difference Hessian to precondition DFT's relaxation, 2 runs: 6 s (13 atoms) and 9 s (26 atoms) on 4 vCPUs (Intel Xeon).", "VASP, MS2 relaxation (13 atoms, 120 k-points, spin-polarised, 3 steps): 40 min on 16 vCPUs (AMD EPYC).", "VASP, MS2 relaxation (26 atoms, 64 k-points, spin-polarised, 4 steps): 92 min on 32 vCPUs (AMD EPYC).", "VASP, MS2 single point with band energies (26 atoms, 135 k-points, bands at 77 k-points, spin-polarised): 41 min on 32 vCPUs (Intel Xeon).", "Together these used 157 vCPU-hours."]}}